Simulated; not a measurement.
{"formula": "ScTaFeCo", "space_group": "F-43m", "property": "magnetic ground state among collinear orders", "method": {"name": "r²SCAN", "program": "dft", "known_error": "On metals of V to Ni other than oxides and halides in our tests, it told rightly whether a magnet has a net moment or is an antiferromagnet in 82 of 96, made strong magnets' net moments 14% too large on average, and gave moments to 13 of 22 that have no magnetic order. Its competing phases and elements may have used any of our builds. Put on one zero, their energies agreed within 0.13 meV per atom in nine of ten, but about one magnetic run in fifty ended in another state."}, "notes": ["The moments are spins alone, and a site's is that within a sphere whose radius is about 0.4 of its atom's shortest bond.", "The values with spin–orbit coupling rest on a further run, with no atom moved and the spins started along c. All the others leave it out.", "The polarisation is averaged over about 0.1 eV.", "Moments that are too large can reverse the polarisation's sign, as they do in iron.", "r²SCAN puts the magnetic metals Cr, Fe and Co too low in energy beside many of their compounds, so one that has been made can seem unstable, most of all where that element is among its competing phases.", "In our tests r²SCAN made most magnetic metals' net moments too large, a few by over half. A weak moment can be several times too large, and even a large one may not be real."], "caution": "Some of these results are doubtful; see the notes after them.", "structure": {"cell": {"a": 6.165}, "sites": [["Sc", "4a", 0, 0, 0], ["Ta", "4b", 0.5, 0.5, 0.5], ["Fe", "4c", 0.25, 0.25, 0.25], ["Co", "4d", 0.75, 0.75, 0.75]], "relaxed_in": "r²SCAN", "starting_structure": "a calculated one from the Alexandria database"}, "values": {"magnetic_order": "ferromagnetic", "kind_of_order_is_decided_in_this_method": true, "net_moment_μB_per_formula_unit": 1.11, "magnetisation_T": 0.22, "site_moments_μB": {"Sc": -0.26, "Ta": -0.38, "Fe": 1.2, "Co": 1.22}, "spin_polarisation_at_fermi_level_percent": 71, "with_spin_orbit": {"sizes_of_spin_moments_μB": {"Sc": 0.26, "Ta": 0.38, "Fe": 1.2, "Co": 1.22}, "net_spin_moment_μB_per_formula_unit": 1.12}, "without_it_on_the_same_k_points": {"sizes_of_spin_moments_μB": {"Sc": 0.26, "Ta": 0.38, "Fe": 1.2, "Co": 1.22}, "net_spin_moment_μB_per_formula_unit": 1.1}, "list_of_orders": [{"order": "parallel spins", "energy_meV_per_magnetic_atom": 0}, {"order": "spins opposed in 1/3 of the Co–Fe pairs at 3.08 Å", "energy_meV_per_magnetic_atom": 18.0}, {"order": "spins opposed in 1/6 of the Co–Fe pairs at 3.08 Å", "energy_meV_per_magnetic_atom": 18.7}, {"order": "spins opposed in 1/4 of the Co–Fe pairs at 3.08 Å", "energy_meV_per_magnetic_atom": 27}]}, "ground_state": {"method": "r²SCAN", "program": "dft", "energy_above_hull_meV_per_atom": 110}, "notes_on_the_results": {"notes": ["By their coarse meshes of k-points, the list's energies can be several meV off.", "The opposed moments on Sc and Ta are too small to count in the order's name, and over 0.5 μB they would make it ferrimagnetic.", "This is the lowest state found from 16 collinear starts. The list's distances and energies, per Fe or Co atom, are from rougher runs with fewer k-points, on the structure relaxed from parallel spins. With the two compared states relaxed and with the full k-points, the best other state lies 14.9 meV per Fe or Co atom higher. The list leaves out further states, from +95 up."]}}